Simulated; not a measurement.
{"formula": "SnF4", "space_group": "I4/mmm", "property": "electric field gradients and quadrupole couplings", "method": {"name": "r²SCAN+rVV10", "program": "dft", "known_error": "In our tests on 74 crystals, 83 quadrupole couplings of various elements lay typically 10% from the measured ones, and within 25% four times in five, though small ones can be far off."}, "notes": ["The gradients are for atoms at rest. Vzz is the tensor's principal value of largest size. A site's number counts its element's sites in the structure's order.", "Spin–orbit coupling is left out, which can move the gradients at and beside Sn. In our tests it moved some heavy elements' by next to nothing, and Bi's in Bi₂Se₃ by over half.", "The remaining notes are on the crystal's structure and ground state.", "The gap of a halide in r²SCAN+rVV10 is typically 25 to 35% too narrow, by our tests."], "caution": "The crystal's structure or ground state is in some doubt; see the notes after the results.", "values": {"sites": {"Sn": {"Vzz_1e21_V_per_m2": -25.3, "asymmetry": 0.0}, "F1": {"Vzz_1e21_V_per_m2": 17.7, "asymmetry": 0.09, "Vzz_axis": "at right angles to c (towards a neighbouring Sn)"}, "F2": {"Vzz_1e21_V_per_m2": 16.5, "asymmetry": 0.0, "Vzz_axis": "along c (towards a neighbouring Sn)"}}}, "structure": {"cell": {"a": 4.062, "c": 7.671}, "sites": [["Sn", "2a", 0, 0, 0], ["F", "4c", 0, 0.5, 0], ["F", "4e", 0, 0, 0.2462]], "relaxed_in": "r²SCAN+rVV10", "starting_structure": "a measured one from the Crystallography Open Database"}, "ground_state": {"method": "r²SCAN+rVV10", "program": "dft", "energy_above_hull_meV_per_atom": 0, "magnetic_order": "none"}, "notes_on_the_results": {"notes": ["By Löwdin's projections, F1's p orbital along the axis of Vzz holds 1.72 electrons, and the two across it 1.95 each on average; F2's p orbital along the axis of Vzz holds 1.72 electrons, and the two across it 1.94 each on average. These counts move charge from anions to cations, so they compare only between sites with like neighbours, and to about 0.03 electron. They can explain a change of tens of percent in a gradient, but no smaller one.", "The remaining notes are on the crystal's structure and ground state.", "Learned potentials relaxed some other structures of this formula and put them higher, and DFT didn't calculate them, so one may still be lower."]}, "run_times": {"this_property": ["r²SCAN+rVV10 single point with electric field gradients (5 atoms, 600 k-points): 6 s on 4 vCPUs (Intel Xeon).", "r²SCAN+rVV10 single point (5 atoms, 600 k-points): 6 s on 4 vCPUs (Intel Xeon).", "Together these used 48 vCPU-seconds."]}}